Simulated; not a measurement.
{"formula": "K4Ti3S14", "space_group": "C2/c", "property": "elastic stiffness", "method": {"name": "r²SCAN, from the stresses under strains of about 1% with the atoms relaxed, at 0 K", "program": "dft", "known_error": "In our tests of r²SCAN on semiconductors and insulators without moments, the bulk modulus was typically 6% from the measured one (167 crystals), and the shear modulus 4%, mostly too high (57)."}, "notes": ["The constants are the independent ones, in Voigt's notation, with x along a and y in the plane of a and b.", "The first three moduli are a polycrystal's, as Hill's means of Reuss's and Voigt's bounds, and they give the sound speeds and the Debye temperature. The hydrostatic bulk modulus is a single crystal's, in the limit of zero pressure. The minimum conductivity is Cahill's estimate of what vibrations alone would carry in the same solid fully disordered, at high temperature, and isn't the crystal's.", "An elastically stable crystal can still have unstable vibrations.", "The remaining notes are on the crystal's structure and ground state.", "The gap in r²SCAN is typically 20 to 30% too narrow, by our tests."], "values": {"bulk_modulus_GPa": 20.4, "shear_modulus_GPa": 10.3, "young_modulus_GPa": 26.4, "poisson_ratio": 0.28, "elastically_stable": true, "elastic_constants_GPa": {"C11": 42.0, "C12": 7.8, "C13": 19.4, "C22": 36.9, "C23": 13.7, "C33": 33.6, "C44": 8.8, "C55": 20.5, "C66": 5.5, "C15": 14.0, "C25": -0.6, "C35": 7.3, "C46": -0.6}, "density_g_per_cm3": 2.44, "hydrostatic_bulk_modulus_GPa": 19.2, "bulk_modulus_bounds_GPa": [19.2, 21.6], "shear_modulus_bounds_GPa": [8.8, 11.7], "universal_anisotropy_index": 1.8, "bulk_over_shear_modulus": 1.99, "young_moduli_along_x_y_z_GPa": [25.6, 30.5, 21.6], "linear_compressibilities_along_x_y_z_per_TPa": [19.6, 16.9, 15.5], "longitudinal_sound_speed_km_per_s": 3.74, "transverse_sound_speed_km_per_s": 2.05, "mean_sound_speed_km_per_s": 2.29, "debye_temperature_K": 235, "minimum_lattice_thermal_conductivity_W_per_m_K": 0.52}, "structure": {"cell": {"a": 21.122, "b": 8, "c": 13.053, "beta": 112.45}, "sites": [["K", "8f", 0.0718, 0.2404, 0.1476], ["K", "8f", 0.2007, 0.3212, 0.6103], ["Ti", "4e", 0, 0.7363, 0.25], ["Ti", "8f", 0.1676, 0.2539, 0.9153], ["S", "8f", 0.0385, 0.3479, 0.6016], ["S", "8f", 0.0696, 0.0852, 0.9196], ["S", "8f", 0.0863, 0.4883, 0.8689], ["S", "8f", 0.0954, 0.1616, 0.706], ["S", "8f", 0.1474, 0.0503, 0.399], ["S", "8f", 0.1733, 0.481, 0.3343], ["S", "8f", 0.2208, 0.2903, 0.1031]], "relaxed_in": "r²SCAN", "starting_structure": "a calculated one from the Materials Project"}, "ground_state": {"method": "r²SCAN", "program": "dft", "energy_above_hull_meV_per_atom": 0, "magnetic_order": "none"}, "run_times": {"this_property": ["r²SCAN relaxation in a fixed cell for the elastic constants, 9 runs (42 atoms, 24 k-points): from 23 s (6 steps) to 1.8 min (7 steps) on 16 vCPUs, summing to 8.1 min."]}}